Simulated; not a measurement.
{"formula": "NiSn3F9", "space_group": "Cc", "property": "relaxed structure and formation energy", "method": {"name": "r²SCAN+U (U = 2.4 eV on Ni)", "program": "dft", "known_error": "On oxides and halides with a U in our tests, it missed measured formation enthalpies by 0.03 eV per atom and volumes by 1% on average. Its competing phases and elements may have used any of our builds. Put on one zero, their energies agreed within 0.13 meV per atom in nine of ten, but about one magnetic run in fifty ended in another state."}, "notes": ["A learned potential took the relaxation's first steps, and DFT finished it. No distortion of lower symmetry was looked for, except any that an order of spins or orbitals brings, so the crystal may be unstable against one.", "The values with spin–orbit coupling rest on a further run, with no atom moved and the spins started along c. All the others leave it out.", "The hull is built from a list of measured and predicted phases of these elements, in the same method. Most of those were relaxed by a learned potential and then loosely by DFT, which in a few left the potential's cell as it was.", "The energies of the metals with a U, and of O₂, F₂ and Cl₂, each have a shift that is fitted to measured formation enthalpies.", "In our tests on fluorides of Cr and Co, the method favoured the metal's higher valence by about 0.2 eV per metal atom, which bears on the energy above the hull.", "A label such as Sn1 counts that element's sites, in the structure's order.", "The formation energy is relative to Ni's fitted energy, grey Sn and F₂'s fitted energy.", "Our list of phases has no other structure of this formula, so none was compared.", "In our tests on five chlorides and bromides, the gap in r²SCAN with a U was up to 1.5 eV too narrow. We have tested no fluoride, whose gap may be several eV too narrow.", "r²SCAN+U can choose the wrong magnetic order, or give one to a crystal that really has none."], "caution": "Some of these results are doubtful; see the notes after them.", "structure": {"cell": {"a": 13.86, "b": 7.162, "c": 9.412, "beta": 114.5}, "sites": [["Ni", "4a", 0, 0.1902, 0], ["Sn", "4a", 0.0647, 0.4869, 0.2906], ["Sn", "4a", 0.2397, 0.0108, 0.3654], ["Sn", "4a", 0.3309, 0.4334, 0.7065], ["F", "4a", 0.0346, 0.2247, 0.8156], ["F", "4a", 0.0475, 0.4631, 0.0562], ["F", "4a", 0.1475, 0.1116, 0.1422], ["F", "4a", 0.1646, 0.289, 0.4285], ["F", "4a", 0.2057, 0.4023, 0.8123], ["F", "4a", 0.3178, 0.1433, 0.7377], ["F", "4a", 0.3515, 0.2169, 0.3724], ["F", "4a", 0.4395, 0.4375, 0.9404], ["F", "4a", 0.4754, 0.2879, 0.6931]], "relaxed_in": "r²SCAN+U (U = 2.4 eV on Ni)", "before_relaxation": {"source": "a calculated one from the Alexandria database", "space_group": "Cc", "cell": {"a": 14.275, "b": 7.424, "c": 9.118, "beta": 113.38}, "sites": [["Ni", "4a", 0, 0.1969, 0], ["Sn", "4a", 0.0741, 0.4923, 0.3041], ["Sn", "4a", 0.2363, 0.0223, 0.3635], ["Sn", "4a", 0.3382, 0.4185, 0.7159], ["F", "4a", 0.0258, 0.2305, 0.8006], ["F", "4a", 0.0508, 0.4696, 0.0415], ["F", "4a", 0.1475, 0.1267, 0.13], ["F", "4a", 0.1746, 0.2953, 0.4442], ["F", "4a", 0.2117, 0.3897, 0.825], ["F", "4a", 0.3244, 0.1323, 0.745], ["F", "4a", 0.3531, 0.2179, 0.3814], ["F", "4a", 0.444, 0.4473, 0.959], ["F", "4a", 0.4841, 0.2722, 0.7082]]}}, "values": {"formation_energy_eV_per_atom": -2.34, "energy_above_hull_meV_per_atom": 127, "band_gap_eV": 0.75, "gap_is_direct": false, "least_direct_gap_eV": 0.9, "density_g_per_cm3": 4.58, "volume_Å3_per_atom": 16.35, "magnetic_order": "antiferromagnetic", "kind_of_order_is_decided_in_this_method": true, "net_moment_μB_per_formula_unit": 0.0, "formation_energy_with_spin_orbit_eV_per_atom": -2.332, "band_gap_with_spin_orbit_eV": 0.72, "dimensions_of_bonding": 3, "is_polar": true, "nearest_neighbours_Å": {"Ni–F": 1.98, "Sn–F": 2.03}, "neighbours": {"Ni": "6 F at 1.98 to 2.06 Å [NiF₆ octahedron, angles 81 to 97°]", "Sn1": "6 F (5 at 2.03 to 2.30 and 1 at 2.63 Å)", "Sn2 and Sn3": "4 F at 2.08 to 2.43 Å [SnF₄, all to one side, with angles of 72 to 153°]", "F1, F3, F7 and F8": "1 Ni at 1.98 to 2.02 Å and 1 Sn at 2.08 to 2.14 Å (Ni–F–Sn 110 to 143°)", "F2": "1 Ni at 2.06 Å and 2 Sn at 2.13 and 2.63 Å", "F4 and F5": "2 Sn (1 at 2.03 to 2.04 and 1 at 2.34 to 2.43 Å) (132 to 140° apart)", "F6": "2 Sn at 2.12 and 2.22 Å (131° apart)", "F9": "1 Ni at 1.99 Å and 2 Sn at 2.30 and 2.31 Å"}, "shortest_distances_of_other_pairs_Å": {"Ni–Sn": 3.28, "Sn–Sn": 3.94}, "lowest_mixture_of_other_formulas": [{"formula": "Sn7F16", "space_group": "C2/c", "share_of_atoms": 0.663, "formation_energy_eV_per_atom": -2.502, "structure_is_by_analogy": true}, {"formula": "NiF2", "space_group": "P4_2/mnm", "share_of_atoms": 0.231, "formation_energy_eV_per_atom": -2.309, "structure_is_from": "the Materials Project"}, {"formula": "Sn3F8", "space_group": "P2_1/c", "share_of_atoms": 0.106, "formation_energy_eV_per_atom": -2.589, "structure_is_from": "the Materials Project"}], "energy_above_that_mixture_meV_per_atom": 127}, "notes_on_the_results": {"notes": ["Through its 6 F, Ni shares edges with 2 Sn, and corners with 4 Sn. Through its 6 F, Sn1 shares edges with 2 Ni, and corners with 5 Sn (Sn–F–Sn 132 to 164°). Through its 4 F, Sn2 shares corners with 2 Ni and 2 Sn (Sn–F–Sn 131 to 132°). Through its 4 F, Sn3 shares corners with 2 Ni and 3 Sn (Sn–F–Sn 131 to 140°).", "A non-collinear magnetic order, of which none was calculated, is likely to be lower.", "Occupations of the d shells' natural orbitals, out of 1 for each spin, with U = 2.4 eV on Ni: Ni, majority 1.00 × 5 and minority 1.00 × 3, 0.10 × 2.", "The band gap is indirect, from the zone-boundary point k = (0, 0, 0.5) to a point near k = (0.92, 0.28, −0.5). The least direct gap lies at the zone-boundary point k = (1, 0, −0.5). Here k is in the reciprocal axes of the conventional cell."]}, "run_times": {"relaxation_and_ground_state": ["The learned potential PET-OMat, first guess at the structure, which DFT may not use (26 atoms): 9 s on 4 vCPUs (AMD EPYC).", "r²SCAN+U single point, 25 runs: from 14 s (26 atoms, 72 k-points, light settings) to 3.0 min (26 atoms, 245 k-points, spin-polarised) on 16 vCPUs, summing to 26 min.", "r²SCAN+U search for the lowest filling of the orbitals (26 atoms, 9 k-points, spin-polarised, light settings): 2.1 min on 4 vCPUs (AMD EPYC).", "r²SCAN+U relaxation, 3 runs (26 atoms, spin-polarised): from 92 s (100 k-points, 2 steps) to 1.9 min (48 k-points, 10 steps) on 16 vCPUs (AMD EPYC), summing to 5.3 min.", "r²SCAN+U single point with band energies, 3 runs (26 atoms, spin-polarised): from 34 s (30 k-points, bands at 20 k-points) to 3.0 min (100 k-points, bands at 186 k-points) on 16 vCPUs (AMD EPYC), summing to 5.5 min.", "r²SCAN+U+SOC single point with band energies (26 atoms, 30 k-points, bands at 20 k-points): 92 s on 16 vCPUs (AMD EPYC).", "Together these used 10 vCPU-hours."]}}